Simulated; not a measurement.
{"title": "Al in place of Ga, by its depth in GaN(10-10), strained by −3.0% in its plane", "sort": "surface segregation", "process": "epitaxy on GaN from the vapour, or its doping, pretreatment or contamination", "equation": "Al (deep) + Ga (shallow) → Al (shallow) + Ga (deep)", "surface": "GaN(10-10), strained by −3.0% in its plane: the unreconstructed m-plane. It is clean.", "series": [{"series": "surface segregation, as the strain changes (dopant: Al; its sublattice: cation sites; crystal: GaN; face: (10-10); cover: none)", "what_changes": "the strain", "here": "strained by −3.0% in its plane"}, {"series": "surface segregation, as the dopant changes (its sublattice: cation sites; crystal: GaN; face: (10-10); cover: none; strain: strained by −3.0% in its plane)", "what_changes": "the dopant", "here": "Al"}, {"series": "surface segregation, as the face changes (dopant: Al; its sublattice: cation sites; crystal: GaN; cover: none; strain: strained by −3.0% in its plane)", "what_changes": "the face", "here": "(10-10)"}], "method": {"slab": "The slab has 10 atomic layers, and was built, before its strain, at the bulk's r²SCAN+rVV10 lattice constants. Its lowest two layers are held, as is the underside's ending of H. The top's reconstruction and cover were chosen, and weren't tested against others. The dopant was relaxed from the lattice's sites. No other form, such as an interstitial, was searched for. For this record DFT relaxed all but the 48 held atoms of the slab's 176 (AlGa₇₉N₈₀H₁₆), in a periodic cell of 12.33 by 10.04 Å at 90° (1.24 nm²) that is 27.5 Å high.", "dft": "Plane-wave PAW DFT in our DFT code, with a cutoff of 510 eV (around which the plane waves fade out), a 2×2 mesh of k-points shifted from Γ by 0.5 and 0.5 of a step, Gaussian smearing of 0.02 eV and a dipole correction. Structures were converged on r²SCAN+rVV10's own forces, to 0.03 eV/Å unless a doubt says otherwise, by our optimiser, in which a learned potential only chooses the next point. Each energy is then a single point with a search for lower electronic states, magnetic ones included. The values in HSE06-D3(BJ), rev-vdW-DF2, RPBE and ωB97M-V are such single points on r²SCAN+rVV10's structures, and not those methods' own minima or saddles. RPBE has no dispersion term, so can put a state that dispersion binds, as it does a large adsorbed molecule, far too high.", "search": "Each slab was relaxed by DFT from the built lattice, with no search for rebuilt forms, so a lower form may exist."}, "known_errors": ["This sort of step missed our check against measurements. Against 6 measured segregation enthalpies on Si(001) and Ge(001), r²SCAN+rVV10 was off by 0.29 eV on average (53% of their mean size), and too low in 4. On the same structures the error was 0.30 eV (53%) in HSE06-D3(BJ), 0.26 eV (47%) in rev-vdW-DF2, 0.28 eV (51%) in RPBE. Of 9 differences over 0.3 eV between those cases, r²SCAN+rVV10 had the right sign in 8, and was off by 0.39 eV (72%) on average. The references are all one laboratory's, from growth that may not have reached equilibrium, and no compound was checked.", "On our structures, mostly of non-metals, VASP's single points repeated 133 of r²SCAN+rVV10's barriers to 0.008 eV on average (1% of their mean size), and 159 reaction energies to 0.012 eV (1%). A finer k-mesh moved such values by under 0.01 eV on average (under 1%), and by 0.17 eV at most.", "Segregation energies can depend more on the k-mesh than that average, where the dopant gives a carrier. A dopant can also give its carrier to the surface's own states, and its energy then needn't have levelled off by the deep reference's layer.", "Energies are electronic ones, extrapolated to no smearing, with no zero-point, thermal or entropy terms and no spin–orbit coupling. They hold for this slab and coverage, and the slab's size wasn't varied for this case."], "values": [{"quantity": "segregation energy to the top atomic layer", "definition": "The neutral slab's energy with the Al atom there, less that with it in the sixth atomic layer, so it's negative where the shallower site is favoured. There is one Al atom to 124 Å² of the face, so neither state is the dilute bulk's.", "eV": {"r²SCAN+rVV10": 0.36, "HSE06-D3(BJ)": 0.39, "rev-vdW-DF2": 0.4, "RPBE": 0.44, "ωB97M-V": 0.33}, "agreement": "The slab's 4 methods with dispersion agree on the sign, and span 0.07 eV, or 19% of r²SCAN+rVV10's value. RPBE, without dispersion, has the same sign as r²SCAN+rVV10."}, {"quantity": "segregation energy to the second atomic layer", "definition": "As for the value before, at this site.", "eV": {"r²SCAN+rVV10": -0.07, "HSE06-D3(BJ)": -0.07, "rev-vdW-DF2": -0.05, "RPBE": -0.02, "ωB97M-V": -0.09}, "agreement": "The slab's 4 methods with dispersion agree on the sign, and span 0.04 eV."}, {"quantity": "segregation energy to the third atomic layer", "definition": "As for the value before, at this site.", "eV": {"r²SCAN+rVV10": 0.03, "HSE06-D3(BJ)": 0.02, "rev-vdW-DF2": 0.03, "RPBE": 0.02, "ωB97M-V": 0.02}, "agreement": "The slab's 4 methods with dispersion agree on the sign, and span 0.01 eV."}, {"quantity": "segregation energy to the fourth atomic layer", "definition": "As for the value before, at this site.", "eV": {"r²SCAN+rVV10": 0.01, "HSE06-D3(BJ)": 0.0, "rev-vdW-DF2": 0.01, "RPBE": 0.01, "ωB97M-V": 0.0}, "agreement": "The slab's 4 methods with dispersion span 0.01 eV."}], "states": {"about": "All of these are r²SCAN+rVV10's, unless a key names another method. An atom's number is its place in the cell, and a bonded neighbour is any atom within about 1.3 times the sum of the covalent radii, which at a saddle can be a mere contact. A slab's gap and edges are those of the whole thin slab at its k-points, surface states and underside included, so they aren't the material's own. Those points omit Γ, so they can overstate even the slab's gap, and serve only to compare states. The dipole is the whole cell's, and is positive where its positive end is on top.", "each": [{"state": "Al in the top atomic layer", "formula": "AlGa₇₉N₈₀H₁₆", "forms_relaxed_by_dft": 1, "bonded_neighbours_Å": {"Al2": "N6 1.75, N22 1.82, N23 1.82"}, "bader_charges_e": {"Al2": 2.43}, "gap_eV": {"r²SCAN+rVV10": 2.68, "HSE06-D3(BJ)": 3.52}, "band_edges_from_the_vacuum_eV": {"r²SCAN+rVV10": {"highest_filled": -5.95, "lowest_empty": -3.27}, "HSE06-D3(BJ)": {"highest_filled": -6.37, "lowest_empty": -2.85}}, "dipole_e_Å": 0.1, "positions_Å": "Al2 4.62 2.60 19.38; N6 4.62 4.33 19.67; N22 3.11 1.87 18.69; N23 6.14 1.87 18.69"}, {"state": "Al in the second atomic layer", "formula": "AlGa₇₉N₈₀H₁₆", "forms_relaxed_by_dft": 1, "bonded_neighbours_Å": {"Al18": "N13 1.82, N14 1.82, N22 1.86, N46 1.94"}, "bader_charges_e": {"Al18": 2.5}, "gap_eV": {"r²SCAN+rVV10": 2.7, "HSE06-D3(BJ)": 3.54}, "band_edges_from_the_vacuum_eV": {"r²SCAN+rVV10": {"highest_filled": -5.98, "lowest_empty": -3.28}, "HSE06-D3(BJ)": {"highest_filled": -6.4, "lowest_empty": -2.85}}, "dipole_e_Å": 0.09, "positions_Å": "N13 1.58 -0.59 19.63; N14 4.58 -0.59 19.63; Al18 3.08 -0.04 18.76; N22 3.08 1.82 18.66; N46 3.08 -0.61 16.91"}, {"state": "Al in the third atomic layer", "formula": "AlGa₇₉N₈₀H₁₆", "forms_relaxed_by_dft": 1, "bonded_neighbours_Å": {"Al34": "N54 1.86, N53 1.86, N38 1.86, N22 1.92"}, "bader_charges_e": {"Al34": 2.5}, "gap_eV": {"r²SCAN+rVV10": 2.67, "HSE06-D3(BJ)": 3.52}, "band_edges_from_the_vacuum_eV": {"r²SCAN+rVV10": {"highest_filled": -5.99, "lowest_empty": -3.31}, "HSE06-D3(BJ)": {"highest_filled": -6.41, "lowest_empty": -2.89}}, "dipole_e_Å": 0.07, "positions_Å": "N22 3.08 1.88 18.61; Al34 3.08 2.49 16.79; N38 3.08 4.34 16.87; N53 1.58 1.89 15.88; N54 4.59 1.89 15.88"}, {"state": "Al in the fourth atomic layer", "formula": "AlGa₇₉N₈₀H₁₆", "forms_relaxed_by_dft": 1, "bonded_neighbours_Å": {"Al50": "N47 1.86, N46 1.86, N54 1.87, N78 1.89"}, "bader_charges_e": {"Al50": 2.5}, "gap_eV": {"r²SCAN+rVV10": 2.67, "HSE06-D3(BJ)": 3.51}, "band_edges_from_the_vacuum_eV": {"r²SCAN+rVV10": {"highest_filled": -5.98, "lowest_empty": -3.31}, "HSE06-D3(BJ)": {"highest_filled": -6.39, "lowest_empty": -2.88}}, "dipole_e_Å": 0.08, "positions_Å": "N46 3.12 -0.61 16.84; N47 6.12 -0.61 16.84; Al50 4.62 -0.04 15.90; N54 4.62 1.83 15.86; N78 4.62 -0.61 14.10"}, {"state": "Al in the sixth atomic layer", "formula": "AlGa₇₉N₈₀H₁₆", "forms_relaxed_by_dft": 1, "bonded_neighbours_Å": {"Al82": "N78 1.87, N77 1.87, N86 1.87, N110 1.88"}, "bader_charges_e": {"Al82": 2.5}, "gap_eV": {"r²SCAN+rVV10": 2.65, "HSE06-D3(BJ)": 3.5}, "band_edges_from_the_vacuum_eV": {"r²SCAN+rVV10": {"highest_filled": -5.97, "lowest_empty": -3.32}, "HSE06-D3(BJ)": {"highest_filled": -6.39, "lowest_empty": -2.89}}, "dipole_e_Å": 0.08, "positions_Å": "N77 1.58 -0.61 14.03; N78 4.58 -0.61 14.03; Al82 3.08 -0.04 13.08; N86 3.08 1.83 13.05; N110 3.08 -0.61 11.29"}]}, "run_times": ["r²SCAN+rVV10 relaxation in our DFT code, with the learned potential PET-MAD choosing the steps, 5 runs (176 atoms): 115 to 240 s each on 16 vCPUs (AMD EPYC).", "r²SCAN+rVV10 single point in our DFT code, with a search for lower electronic states, 5 runs (176 atoms): 311 to 521 s each on 16 vCPUs (AMD EPYC, Intel Xeon).", "rev-vdW-DF2 single point in our DFT code, with a search for lower electronic states, 5 runs (176 atoms): 186 to 230 s each on 16 vCPUs (AMD EPYC, Intel Xeon).", "RPBE single point in our DFT code, with a search for lower electronic states, 5 runs (176 atoms): 193 to 285 s each on 16 vCPUs (AMD EPYC, Intel Xeon).", "HSE06-D3(BJ) single point in our DFT code, with a search for lower electronic states, 5 runs (176 atoms): 29 to 37 s each on one H200.", "ωB97M-V single point in our DFT code, with a search for lower electronic states, 5 runs (176 atoms): 95 to 119 s each on one H200."]}